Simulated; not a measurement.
{"formula": "Mn3C", "space_group": "Pnma", "property": "phonon spectrum", "method": {"name": "harmonic phonons by finite displacements in r²SCAN", "program": "The DFT code for the forces and phonopy 4.13 for the interpolation, with our own scripts for the force constants and sums", "known_error": "In our tests on crystals that r²SCAN makes magnetic metals, the highest optical frequency at Γ, without any longitudinal shift, was typically 4% from the measured one and at worst 19% (12 crystals), but it gave a stable ferromagnet (hcp Co) a large imaginary mode in two programs."}, "notes": ["The force constants are from frozen waves at 10 distinct wavevectors, on a superlattice that is at least 14 Å across.", "The k-mesh stands for a supercell 42 Å across, and not the 48 or more that we aim at in a metal, to keep within our limits on one calculation's memory and time.", "The electrons are smeared by 0.15 eV, which weakens any anomaly that comes from the Fermi surface.", "The sums over the modes are given whether or not the crystal survives to each temperature, and leave out anharmonicity, thermal expansion, the electrons' part and the spins' part.", "The forces are those of its calculated ferrimagnetic order at 0 K.", "The k-points can move a metal's low modes far: in our tests a denser mesh raised one by half in one metal, and made a large imaginary one real in another.", "An instability that the Fermi surface causes between the calculated wavevectors could be missed, as could a weak one to a uniform strain.", "The Debye temperature is that of a Debye spectrum with the same mean frequency, and can lie far from the usual one, which rests on the sound waves.", "The dispersion's lines are in the reciprocal axes of the conventional cell, and run from Γ up to the wave that doubles the primitive cell. A point with * is interpolated, which is least sure for the lowest branches, and can make a real mode imaginary.", "Wavevectors q are in the reciprocal axes of the conventional cell.", "The remaining notes are on the crystal's structure and ground state.", "A real form can lie above another if it is made at high pressure or temperature. DFT can also misrank two forms, as r²SCAN puts rutile above anatase, and hcp Co above bcc.", "r²SCAN can give a metal moments that are too large, or that the real one lacks, and can choose the wrong order."], "caution": "The crystal's structure or ground state is in some doubt; see the notes after the results.", "values": {"has_imaginary_modes": false, "highest_frequency_cm-1": 579, "optical_frequencies_at_gamma_cm-1": [98, 99, 125, 140, 149, 152, 154, 163, 165, 175, 187, 198, 207, 214, 219, 228, 228, 229, 230, 231, 234, 241, 250, 256, 257, 262, 265, 268, 270, 273, 293, 308, 333, 335, 375, 401, 415, 431, 461, 468, 472, 561, 570, 576, 579], "frequencies_at_zone_boundary_cm-1": {"q = (0, 1/2, 0)": [59, 59, 88, 88, 110, 110, 132, 132, 160, 160, 176, 176, 183, 183, 186, 186, 196, 196, 217, 217, 227, 227, 231, 231, 252, 252, 254, 254, 271, 271, 273, 273, 290, 290, 316, 316, 356, 356, 410, 410, 451, 451, 469, 469, 563, 563, 576, 576], "q = (0, 0, 1/2)": [71, 71, 121, 121, 132, 132, 163, 163, 173, 173, 177, 177, 188, 188, 193, 193, 204, 204, 204, 204, 221, 221, 226, 226, 229, 229, 230, 230, 272, 272, 278, 278, 282, 282, 309, 309, 341, 341, 415, 415, 457, 457, 466, 466, 566, 566, 573, 573], "q = (1/2, 0, 0)": [108, 108, 113, 113, 125, 125, 134, 134, 170, 170, 174, 174, 184, 184, 194, 194, 206, 206, 214, 214, 214, 214, 221, 221, 221, 221, 238, 238, 273, 273, 278, 278, 285, 285, 307, 307, 379, 379, 383, 383, 448, 448, 464, 464, 571, 571, 574, 574], "q = (1/2, 0, 1/2)": [112, 112, 127, 127, 142, 142, 144, 144, 172, 172, 176, 176, 183, 183, 187, 187, 196, 196, 206, 206, 213, 213, 214, 214, 229, 229, 232, 232, 267, 267, 273, 273, 294, 294, 312, 312, 372, 372, 389, 389, 467, 467, 468, 468, 569, 569, 572, 572], "q = (0, 1/2, 1/2)": [114, 114, 130, 130, 142, 142, 154, 154, 160, 160, 165, 165, 188, 188, 190, 190, 192, 192, 204, 204, 210, 210, 222, 222, 238, 238, 246, 246, 264, 264, 275, 275, 289, 289, 308, 308, 337, 337, 414, 414, 458, 458, 466, 466, 565, 565, 574, 574], "q = (1/2, 1/2, 0)": [115, 115, 115, 115, 134, 134, 134, 134, 174, 174, 174, 174, 182, 182, 182, 182, 203, 203, 203, 203, 216, 216, 216, 216, 230, 230, 230, 230, 280, 280, 280, 280, 296, 296, 296, 296, 379, 379, 379, 379, 458, 458, 458, 458, 572, 572, 572, 572], "q = (1/2, 1/2, 1/2)": [135, 135, 135, 135, 154, 154, 154, 154, 171, 171, 171, 171, 181, 181, 181, 181, 193, 193, 193, 193, 209, 209, 209, 209, 232, 232, 232, 232, 276, 276, 276, 276, 300, 300, 300, 300, 379, 379, 379, 379, 467, 467, 467, 467, 570, 570, 570, 570]}, "dispersion_cm-1": {"(ζ, 0, 0)": {"ζ = 0": [0, 0, 0, 98, 99, 125, 140, 149, 152, 154, 163, 165, 175, 187, 198, 207, 214, 219, 227, 228, 229, 229, 231, 234, 241, 250, 256, 257, 262, 265, 268, 270, 273, 293, 308, 333, 335, 375, 401, 415, 431, 461, 468, 472, 561, 570, 576, 579], "ζ = 1/4*": [62, 65, 98, 109, 111, 118, 141, 148, 156, 158, 160, 164, 180, 184, 207, 210, 211, 213, 215, 217, 223, 224, 225, 229, 232, 236, 240, 252, 265, 269, 277, 278, 281, 290, 296, 327, 350, 376, 395, 405, 435, 460, 466, 467, 566, 572, 574, 576], "ζ = 1/2": [108, 108, 113, 113, 125, 125, 134, 134, 170, 170, 174, 174, 184, 184, 194, 194, 206, 206, 214, 214, 214, 214, 221, 221, 221, 221, 238, 238, 273, 273, 278, 278, 285, 285, 307, 307, 379, 379, 383, 383, 448, 448, 464, 464, 571, 571, 574, 574]}, "(0, ζ, 0)": {"ζ = 0": [0, 0, 0, 98, 99, 125, 140, 149, 152, 154, 163, 165, 175, 187, 198, 207, 214, 219, 227, 228, 229, 229, 231, 234, 241, 250, 256, 257, 262, 265, 268, 270, 273, 293, 308, 333, 335, 375, 401, 415, 431, 461, 468, 472, 561, 570, 576, 579], "ζ = 1/4*": [29, 46, 66, 85, 103, 124, 134, 136, 156, 163, 168, 171, 174, 186, 191, 193, 212, 214, 215, 222, 229, 229, 230, 233, 250, 250, 253, 254, 263, 269, 272, 275, 277, 295, 309, 328, 341, 369, 404, 414, 437, 463, 464, 471, 561, 568, 576, 578], "ζ = 1/2": [59, 59, 88, 88, 110, 110, 132, 132, 160, 160, 176, 176, 183, 183, 186, 186, 196, 196, 217, 217, 227, 227, 231, 231, 252, 252, 254, 254, 271, 271, 273, 273, 290, 290, 316, 316, 356, 356, 410, 410, 451, 451, 469, 469, 563, 563, 576, 576]}, "(0, 0, ζ)": {"ζ = 0": [0, 0, 0, 98, 99, 125, 140, 149, 152, 154, 163, 165, 175, 187, 198, 207, 214, 219, 227, 228, 229, 229, 231, 234, 241, 250, 256, 257, 262, 265, 268, 270, 273, 293, 308, 333, 335, 375, 401, 415, 431, 461, 468, 472, 561, 570, 576, 579], "ζ = 1/4*": [39, 74, 87, 103, 115, 138, 141, 149, 156, 160, 172, 172, 172, 184, 195, 205, 209, 216, 219, 220, 224, 225, 226, 228, 238, 242, 250, 252, 263, 265, 268, 274, 283, 288, 311, 319, 334, 360, 408, 417, 444, 456, 461, 475, 562, 567, 576, 576], "ζ = 1/2": [71, 71, 121, 121, 132, 132, 163, 163, 173, 173, 177, 177, 188, 188, 193, 193, 204, 204, 204, 204, 221, 221, 226, 226, 229, 229, 230, 230, 272, 272, 278, 278, 282, 282, 309, 309, 341, 341, 415, 415, 457, 457, 466, 466, 566, 566, 573, 573]}}, "density_of_states": {"bin_width_cm-1": 40, "percent_of_modes": [0, 1, 6, 11, 17, 20, 11, 9, 2, 4, 3, 8, 0, 0, 8]}, "mean_frequency_cm-1": 270, "mean_frequency_by_element_cm-1": {"Mn": 216, "C": 434}, "debye_temperature_of_the_mean_frequency_K": 518, "widest_gap_cm-1": 86, "branch_groups": [{"branches": 40, "range_cm-1": [0, 417], "kinetic_energy_percent": {"Mn": 88, "C": 12}}, {"branches": 4, "range_cm-1": [431, 475], "kinetic_energy_percent": {"C": 85, "Mn": 15}}, {"branches": 4, "range_cm-1": [561, 579], "kinetic_energy_percent": {"C": 93}}], "zero_point_energy_meV_per_atom": 50.2, "vibrational_free_energy_meV_per_atom": {"50 K": 50, "100 K": 49, "200 K": 38, "298 K": 18, "600 K": -82, "1000 K": -272}, "vibrational_entropy_J_per_K_mol_atoms": {"50 K": 1.0, "100 K": 5.3, "200 K": 15.3, "298 K": 23.2, "600 K": 39.2, "1000 K": 51.6}, "isochoric_heat_capacity_J_per_K_mol_atoms": {"50 K": 2.9, "100 K": 10.2, "200 K": 18.2, "298 K": 21.3, "600 K": 23.9, "1000 K": 24.6}, "isochoric_specific_heat_at_298_K_J_per_g_K": 0.482, "mean_on_site_force_constant_N_per_m": {"Mn": 171, "C": 144}, "rms_displacement_along_one_axis_at_298_K_Å": {"Mn": 0.069, "C": 0.085}, "rms_displacement_along_one_axis_at_0_K_Å": {"Mn": 0.041, "C": 0.062}, "rms_displacement_by_axis_at_298_K_Å": {"Mn": {"a": 0.067, "b": 0.072, "c": 0.07}, "C": {"a": 0.066, "b": 0.103, "c": 0.081}}}, "measured": ["Measured: heat capacity 93.47 J/(mol K) (298.15 K).", "Measured: heat capacity 93.51 J/(mol K) (298 K).", "Measured: heat capacity 93.55 J/(mol K) (298.15 K).", "Measured: standard entropy 98.9 J/(mol K), or 24.7 J/(K·mol of atoms) (298 K).", "Measured: standard entropy 98.9 J/(mol K) (298 K).", "Measured: standard entropy 98.74 J/(mol K)."], "structure": {"cell": {"a": 5.211, "b": 7.032, "c": 4.684}, "sites": [["Mn", "4c", 0.0439, 0.25, 0.1677], ["Mn", "8d", 0.1744, 0.0701, 0.6677], ["C", "4c", 0.3748, 0.25, 0.9337]], "relaxed_in": "r²SCAN", "starting_structure": "a calculated one from the Materials Project"}, "ground_state": {"method": "r²SCAN", "program": "dft", "energy_above_hull_meV_per_atom": 98, "magnetic_order": "ferrimagnetic", "kind_of_order_is_decided_in_this_method": false}, "notes_on_the_results": {"notes": ["The zone's boundary is listed only where a wave doubles the cell. The softest mode there has 92% of its kinetic energy on Mn, and moves the atoms mostly along c.", "The remaining notes are on the crystal's structure and ground state.", "Another structure of this formula, one built by analogy with a form of Fe₃C, in space group P6_322, lies 29 meV per atom below the crystal.", "The magnetic order is undecided, since the lowest states are too close to rank with confidence."]}, "run_times": {"this_property": ["r²SCAN single point, 86 runs (spin-polarised): from 27 s (16 atoms, 432 k-points) to 14 min (64 atoms, 108 k-points) on 16 vCPUs (AMD EPYC), summing to 7.3 h.", "phonopy, phonon spectrum and thermal properties from given force constants (16 atoms): 2 s on 4 vCPUs (AMD EPYC).", "phonopy, phonon density of states from given force constants (16 atoms): 1 s on 4 vCPUs (AMD EPYC).", "phonopy, phonon dispersion from given force constants (16 atoms): 2 s on 4 vCPUs (AMD EPYC).", "Together these used 117 vCPU-hours."]}}